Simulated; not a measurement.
{"material": "GdB₂ on InP(001)", "family": "metallic compounds on III–V and II–VI semiconductors", "design": {"semiconductor": "InP", "face": "(001)", "contact": "GdB2"}, "name": "GdB₂ on InP(001)", "semiconductor": "InP", "semiconductor_face": "(001)", "contact": "GdB2", "contact_structure": "relaxed from COD 1510702", "contact_space_group": "P6/mmm", "spin": "none, so any magnetic order is left out", "terminating_element": null, "segregated_element": null, "method": "Periodic cells of alternating semiconductor and contact, each with two interfaces and its own orientation of the contact, which takes the strain. The learned potential PET-MAD chose each cell's endings and arrangement. Our DFT code then relaxed all but the semiconductor's middle in r²SCAN (PAW, 480 eV). A barrier joins r²SCAN's Fermi level to the bulk's HSE06 band edges through the electrostatic potential in that middle, with spin–orbit coupling in the valence edge. It and the interface energy are means of the cell's two interfaces. The interface energy is against the bulk semiconductor and the strained contact, whose strain energy is the learned potential's, at the chemical potentials given, which are in the middle of any range that is left free, and against the pure element for any added atoms. That with no reservoir has each cell at the potentials that favour it least, of those that the two crystals allow. A relaxation has settled once its forces are under 0.12 eV/Å and the next step promises under 0.03 eV, or once they are under 0.35 eV/Å and two steps have gained under 0.03 eV.", "check_against_measurements": {"summary": "This method failed its comparison with measurements on such contacts. Against 47 published barriers of cleanly laid contacts on III–V crystals, nearly all pure metals and two on an antimony-covered face, it was 0.30 eV off (root mean square), and 0.19 eV too low on average. The difference between two contacts on one crystal was 0.22 eV off, which is worse than the 0.17 eV of predicting none, though the difference between two semiconductors under one metal did beat that. These compounds, the ordered alloys and interface energies are unchecked. So these values are this method's, and aren't known to be a real contact's.", "properties": {}}, "known_limit": "Where our DFT code holds a lanthanide's 4f shell in the core, it uses pslibrary's PAW files with an added f projector. That projector was set by agreement with VASP, so a repeat in VASP isn't wholly independent.", "notes": ["the 4f electrons of Gd are held in the core, as for a trivalent atom", "every interface is clean and at 0 K; the search lets the outer 3 to 4 Å of each crystal mix, which for a reactive metal can take up most or all of the contact, as that may be only 11 Å thick", "the search is short and can miss the lowest arrangement, and the barriers have no image lowering or band bending", "the k-mesh is shifted to leave out the zone's centre, so states at a band's very edge aren't sampled; a negative barrier means that the Fermi level lies in the band, and its size is rough", "VASP supplied the band edges' small steps from the k-mesh to the true extrema, and the spin–orbit shift", "the learned potential was given Y in place of Gd"], "caution": "Some of these results are doubtful; see the notes after them.", "electron_barrier_eV": 0.13, "hole_barrier_eV": 1.21, "hse06_band_gap_eV": 1.34, "interface_energy_J_per_m2": -0.32, "interface_energy_with_no_reservoir_J_per_m2": 0.73, "values_are": "means over the cells", "cells_without_a_result": 0, "barrier_standard_error_eV": 0.1, "barrier_standard_error_is": "from the difference between a cell's two interfaces", "chemical_potentials_against_the_elements_eV": {"In": -0.38, "P": -0.38, "Gd": -0.86, "B": -0.43}, "cells": [{"contact_face": "(0001)", "contact_strains_percent": [2.9, -1.0], "area_angstrom2": 87.1, "formula": "B54Gd38In40P45", "electron_barrier_eV": 0.12, "hole_barrier_eV": 1.22, "interface_energy_J_per_m2": -0.11, "rough_electron_barriers_at_the_semiconductors_upper_and_lower_faces_from_the_field_in_its_middle_eV": [0.36, -0.12], "k_mesh": [6, 2, 1], "largest_force_eV_per_angstrom": 0.057, "relaxation_settled": true, "thickest_mixed_layer_angstrom": 1.5, "contact_atoms": 92, "contact_atoms_over_3.6_angstrom_from_the_semiconductors": 72, "structure_from_the_learned_potential": {"lattice_angstrom": [[4.174, 4.174, 0.0], [-12.523, 8.349, 0.0], [2.154, -2.703, 39.576]], "species": ["B", "B", "B", "B", "B", "B", "B", "B", "B", "B", "B", "B", "B", "B", "B", "B", "B", "B", "Gd", "Gd", "Gd", "Gd", "Gd", "Gd", "Gd", "Gd", "Gd", "P", "P", "P", "P", "P", "In", "In", "Gd", "Gd", "In", "In", "In", "P", "P", "P", "P", "P", "In", "In", "In", "In", "In", "P", "P", "P", "P", "P", "In", "In", "In", "In", "In", "P", "P", "P", "P", "P", "In", "In", "In", "In", "In", "P", "P", "P", "P", "P", "In", "In", "In", "In", "In", "P", "P", "P", "P", "P", "In", "In", "In", "In", "In", "P", "P", "P", "P", "P", "In", "In", "In", "In", "In", "P", "P", "P", "P", "P", "In", "In", "In", "In", "In", "P", "P", "P", "P", "P", "Gd", "Gd", "Gd", "Gd", "Gd", "Gd", "Gd", "Gd", "Gd", "B", "B", "B", "B", "B", "B", "B", "B", "B", "B", "B", "B", "B", "B", "B", "B", "B", "B", "Gd", "Gd", "Gd", "Gd", "Gd", "Gd", "Gd", "Gd", "Gd", "B", "B", "B", "B", "B", "B", "B", "B", "B", "B", "B", "B", "B", "B", "B", "B", "B", "B", "Gd", "Gd", "Gd", "Gd", "Gd", "Gd", "Gd", "Gd", "Gd"], "cartesian_positions_angstrom": [[0.353, 1.696, -16.15], [1.291, 4.952, -16.136], [-0.143, 3.477, -16.132], [3.125, 4.465, -16.133], [-8.913, 10.943, -16.113], [-2.02, 3.966, -16.098], [-10.345, 9.546, -16.101], [-7.129, 10.446, -16.082], [-3.391, 2.584, -16.095], [-1.066, 7.239, -16.056], [-9.883, 7.663, -16.057], [-8.078, 7.164, -16.036], [-2.505, 5.814, -16.042], [-4.329, 6.307, -16.023], [-6.652, 8.598, -16.014], [-4.817, 8.112, -15.994], [-5.736, 4.883, -15.992], [-7.593, 5.357, -15.987], [-0.606, 5.296, -14.361], [1.791, 3.127, -14.339], [-11.733, 8.238, -14.276], [-8.533, 9.04, -14.227], [-1.47, 2.14, -14.232], [-2.906, 7.647, -14.153], [-3.88, 4.428, -14.162], [-5.358, 9.976, -14.141], [-6.243, 6.744, -14.121], [-7.735, 10.688, -12.176], [0.735, 1.952, -12.194], [-0.796, 6.795, -12.112], [-4.381, 6.494, -12.05], [-8.323, 7.1, -11.949], [3.029, 4.589, -11.57], [-2.589, 3.142, -11.522], [0.101, 4.344, -10.887], [-9.723, 9.742, -10.616], [-6.353, 6.42, -10.456], [-5.99, 10.382, -10.339], [-2.537, 6.594, -10.29], [2.186, 3.735, -9.09], [-2.124, 4.313, -9.07], [-6.239, 8.363, -8.842], [-6.354, 4.419, -8.854], [-10.45, 8.106, -8.666], [-0.08, -0.052, -7.379], [-4.2, 8.407, -7.307], [-8.337, 8.35, -7.31], [0.044, 4.15, -7.472], [-4.196, 4.202, -7.452], [-0.022, 2.088, -5.98], [-8.334, 6.284, -5.853], [-8.364, 10.435, -5.872], [0.014, 6.258, -6.006], [-4.16, 6.254, -5.936], [-6.262, 10.436, -4.428], [-2.087, 6.262, -4.428], [-6.262, 6.262, -4.428], [2.087, 2.087, -4.428], [-2.087, 2.087, -4.428], [-10.436, 8.349, -2.952], [-6.262, 4.174, -2.952], [-6.262, 8.349, -2.952], [2.087, 4.174, -2.952], [-2.087, 4.174, -2.952], [-4.174, 8.349, -1.476], [0.0, 4.174, -1.476], [-4.174, 4.174, -1.476], [-8.349, 8.349, -1.476], [0.0, 0.0, -1.476], [-8.349, 6.262, 0.0], [0.0, 6.262, 0.0], [-4.174, 6.262, 0.0], [-8.349, 10.436, 0.0], [0.0, 2.087, 0.0], [-2.087, 6.262, 1.476], [2.087, 2.087, 1.476], [-2.087, 2.087, 1.476], [-6.262, 6.262, 1.476], [-6.262, 10.436, 1.476], [-6.262, 4.174, 2.952], [2.087, 4.174, 2.952], [-2.087, 4.174, 2.952], [-6.262, 8.349, 2.952], [-10.436, 8.349, 2.952], [0.0, 4.174, 4.428], [-8.349, 8.349, 4.428], [0.0, 0.0, 4.428], [-4.174, 4.174, 4.428], [-4.174, 8.349, 4.428], [0.0, 6.267, 5.919], [-8.347, 10.432, 5.912], [-0.011, 2.086, 5.903], [-4.183, 6.256, 5.922], [-8.327, 6.263, 5.913], [2.073, 2.084, 7.357], [-6.259, 6.26, 7.413], [-6.246, 10.427, 7.357], [-2.085, 2.102, 7.385], [-2.093, 6.266, 7.378], [-10.461, 8.339, 8.825], [2.065, 4.167, 8.844], [-2.036, 4.189, 8.876], [-6.221, 8.37, 8.884], [-2.137, 8.331, 8.897], [-4.166, 4.163, 10.257], [-8.364, 8.381, 10.251], [4.148, 4.149, 10.291], [0.039, 4.156, 10.389], [-4.187, 8.362, 10.445], [-8.44, 10.419, 11.851], [-0.004, 2.006, 11.853], [0.163, 6.324, 11.869], [-4.307, 6.148, 11.872], [-8.243, 6.404, 11.866], [-4.034, 4.076, 13.9], [-8.652, 8.617, 13.898], [-6.324, 6.356, 13.909], [-1.789, 1.75, 13.916], [1.641, 2.655, 13.914], [-7.735, 12.028, 13.921], [-5.51, 9.604, 13.954], [-3.033, 7.315, 13.975], [-0.811, 4.915, 13.977], [-10.511, 9.159, 15.747], [2.939, 4.058, 15.754], [-10.051, 7.298, 15.752], [-6.816, 8.213, 15.757], [-5.87, 4.516, 15.768], [1.072, 4.516, 15.764], [-2.185, 3.582, 15.77], [-4.95, 7.744, 15.764], [-3.565, 9.17, 15.768], [-2.656, 5.432, 15.781], [-1.213, 6.838, 15.787], [-0.318, 3.088, 15.783], [-7.31, 10.076, 15.776], [0.163, 1.309, 15.787], [-9.086, 10.56, 15.783], [-4.459, 5.929, 15.8], [-8.226, 6.794, 15.79], [0.57, 6.349, 15.803], [-3.093, 7.297, 17.729], [-4.028, 4.047, 17.73], [-5.42, 9.608, 17.712], [-6.342, 6.364, 17.717], [-7.731, 11.946, 17.705], [-8.664, 8.687, 17.704], [-1.714, 1.732, 17.721], [1.543, 2.669, 17.714], [-0.79, 4.972, 17.731], [-1.23, 6.843, 19.661], [-2.162, 3.601, 19.657], [-3.542, 9.16, 19.64], [-4.473, 5.913, 19.654], [-10.034, 7.313, 19.619], [-6.787, 8.234, 19.627], [0.159, 1.29, 19.634], [-9.112, 10.564, 19.624], [1.085, 4.533, 19.646], [-2.652, 5.42, 19.66], [0.592, 6.352, 19.658], [-4.962, 7.74, 19.64], [-5.894, 4.491, 19.653], [-7.278, 10.071, 19.621], [-8.205, 6.818, 19.628], [2.919, 4.043, 19.633], [-10.526, 9.147, 19.623], [-0.332, 3.11, 19.647], [-3.103, 7.278, 21.594], [-4.038, 4.04, 21.61], [-5.4, 9.617, 21.54], [-6.34, 6.355, 21.568], [-7.729, 11.95, 21.532], [-8.645, 8.702, 21.53], [-1.721, 1.741, 21.579], [1.534, 2.669, 21.55], [-0.792, 4.978, 21.601]]}, "structure_relaxed_in_r2scan": {"lattice_angstrom": [[4.174, 4.174, 0.0], [-12.523, 8.349, 0.0], [2.155, -2.717, 39.767]], "species": ["B", "B", "B", "B", "B", "B", "B", "B", "B", "B", "B", "B", "B", "B", "B", "B", "B", "B", "Gd", "Gd", "Gd", "Gd", "Gd", "Gd", "Gd", "Gd", "Gd", "P", "P", "P", "P", "P", "In", "In", "Gd", "Gd", "In", "In", "In", "P", "P", "P", "P", "P", "In", "In", "In", "In", "In", "P", "P", "P", "P", "P", "In", "In", "In", "In", "In", "P", "P", "P", "P", "P", "In", "In", "In", "In", "In", "P", "P", "P", "P", "P", "In", "In", "In", "In", "In", "P", "P", "P", "P", "P", "In", "In", "In", "In", "In", "P", "P", "P", "P", "P", "In", "In", "In", "In", "In", "P", "P", "P", "P", "P", "In", "In", "In", "In", "In", "P", "P", "P", "P", "P", "Gd", "Gd", "Gd", "Gd", "Gd", "Gd", "Gd", "Gd", "Gd", "B", "B", "B", "B", "B", "B", "B", "B", "B", "B", "B", "B", "B", "B", "B", "B", "B", "B", "Gd", "Gd", "Gd", "Gd", "Gd", "Gd", "Gd", "Gd", "Gd", "B", "B", "B", "B", "B", "B", "B", "B", "B", "B", "B", "B", "B", "B", "B", "B", "B", "B", "Gd", "Gd", "Gd", "Gd", "Gd", "Gd", "Gd", "Gd", "Gd"], "cartesian_positions_angstrom": [[0.344, 1.701, -16.189], [1.284, 4.972, -16.159], [-0.176, 3.478, -16.176], [3.12, 4.468, -16.182], [-8.903, 10.963, -16.159], [-2.027, 3.971, -16.144], [-10.355, 9.543, -16.152], [-7.137, 10.45, -16.118], [-3.408, 2.586, -16.14], [-1.051, 7.259, -16.101], [-9.875, 7.682, -16.121], [-8.086, 7.176, -16.091], [-2.521, 5.816, -16.096], [-4.321, 6.326, -16.077], [-6.645, 8.62, -16.078], [-4.819, 8.129, -16.051], [-5.744, 4.896, -16.074], [-7.581, 5.373, -16.052], [-0.631, 5.316, -14.376], [1.768, 3.11, -14.4], [-11.73, 8.23, -14.318], [-8.521, 9.06, -14.267], [-1.48, 2.136, -14.291], [-2.917, 7.66, -14.214], [-3.896, 4.451, -14.231], [-5.319, 10.012, -14.207], [-6.233, 6.766, -14.19], [-7.767, 10.764, -12.095], [0.623, 2.05, -12.192], [-0.772, 6.775, -12.063], [-4.381, 6.477, -12.042], [-8.356, 7.113, -11.898], [3.007, 4.517, -11.592], [-2.603, 3.194, -11.487], [0.069, 4.381, -10.824], [-9.82, 9.614, -10.716], [-6.355, 6.435, -10.471], [-6.011, 10.371, -10.291], [-2.569, 6.594, -10.281], [2.18, 3.702, -9.067], [-2.122, 4.313, -9.029], [-6.23, 8.346, -8.807], [-6.349, 4.424, -8.844], [-10.426, 8.085, -8.601], [-0.083, -0.045, -7.399], [-4.185, 8.401, -7.299], [-8.315, 8.359, -7.293], [0.069, 4.141, -7.449], [-4.194, 4.196, -7.451], [-0.02, 2.076, -5.952], [-8.333, 6.278, -5.833], [-8.364, 10.446, -5.855], [0.015, 6.256, -5.983], [-4.162, 6.252, -5.916], [-6.262, 10.436, -4.428], [-2.087, 6.262, -4.428], [-6.262, 6.262, -4.428], [2.087, 2.087, -4.428], [-2.087, 2.087, -4.428], [-10.436, 8.349, -2.952], [-6.262, 4.174, -2.952], [-6.262, 8.349, -2.952], [2.087, 4.174, -2.952], [-2.087, 4.174, -2.952], [-4.174, 8.349, -1.476], [0.0, 4.174, -1.476], [-4.174, 4.174, -1.476], [-8.349, 8.349, -1.476], [0.0, 0.0, -1.476], [-8.349, 6.262, 0.0], [0.0, 6.262, 0.0], [-4.174, 6.262, 0.0], [-8.349, 10.436, 0.0], [0.0, 2.087, 0.0], [-2.087, 6.262, 1.476], [2.087, 2.087, 1.476], [-2.087, 2.087, 1.476], [-6.262, 6.262, 1.476], [-6.262, 10.436, 1.476], [-6.262, 4.174, 2.952], [2.087, 4.174, 2.952], [-2.087, 4.174, 2.952], [-6.262, 8.349, 2.952], [-10.436, 8.349, 2.952], [0.0, 4.174, 4.428], [-8.349, 8.349, 4.428], [0.0, 0.0, 4.428], [-4.174, 4.174, 4.428], [-4.174, 8.349, 4.428], [0.002, 6.268, 5.895], [-8.346, 10.433, 5.889], [-0.009, 2.087, 5.882], [-4.184, 6.258, 5.899], [-8.325, 6.263, 5.892], [2.077, 2.084, 7.347], [-6.257, 6.26, 7.406], [-6.244, 10.429, 7.345], [-2.084, 2.099, 7.374], [-2.092, 6.268, 7.362], [-10.453, 8.341, 8.796], [2.075, 4.167, 8.807], [-2.044, 4.19, 8.836], [-6.228, 8.372, 8.848], [-2.122, 8.332, 8.862], [-4.158, 4.155, 10.249], [-8.362, 8.395, 10.242], [4.157, 4.15, 10.271], [0.038, 4.165, 10.35], [-4.184, 8.364, 10.412], [-8.446, 10.428, 11.805], [0.012, 2.022, 11.788], [0.183, 6.31, 11.819], [-4.29, 6.158, 11.826], [-8.276, 6.401, 11.814], [-4.032, 4.072, 13.896], [-8.668, 8.626, 13.901], [-6.332, 6.357, 13.907], [-1.774, 1.74, 13.908], [1.63, 2.668, 13.909], [-7.709, 12.007, 13.918], [-5.506, 9.588, 13.939], [-3.031, 7.323, 13.954], [-0.833, 4.93, 13.949], [-10.521, 9.161, 15.757], [2.944, 4.053, 15.747], [-10.042, 7.295, 15.757], [-6.824, 8.212, 15.764], [-5.871, 4.519, 15.773], [1.065, 4.526, 15.746], [-2.183, 3.578, 15.77], [-4.956, 7.73, 15.749], [-3.559, 9.179, 15.753], [-2.67, 5.43, 15.77], [-1.204, 6.848, 15.774], [-0.333, 3.083, 15.764], [-7.322, 10.06, 15.773], [0.177, 1.316, 15.779], [-9.076, 10.572, 15.78], [-4.449, 5.938, 15.808], [-8.243, 6.787, 15.8], [0.558, 6.338, 15.8], [-3.091, 7.3, 17.771], [-4.027, 4.047, 17.771], [-5.424, 9.6, 17.755], [-6.348, 6.36, 17.765], [-7.73, 11.951, 17.756], [-8.668, 8.686, 17.754], [-1.716, 1.728, 17.763], [1.545, 2.671, 17.756], [-0.794, 4.967, 17.768], [-1.224, 6.847, 19.721], [-2.15, 3.61, 19.716], [-3.539, 9.164, 19.704], [-4.464, 5.922, 19.731], [-10.029, 7.314, 19.691], [-6.781, 8.238, 19.702], [0.165, 1.304, 19.705], [-9.109, 10.573, 19.704], [1.089, 4.539, 19.712], [-2.658, 5.416, 19.722], [0.577, 6.341, 19.731], [-4.975, 7.727, 19.705], [-5.906, 4.478, 19.719], [-7.29, 10.064, 19.698], [-8.223, 6.805, 19.71], [2.9, 4.033, 19.7], [-10.539, 9.142, 19.697], [-0.345, 3.102, 19.717], [-3.102, 7.277, 21.676], [-4.032, 4.042, 21.686], [-5.402, 9.606, 21.629], [-6.347, 6.347, 21.657], [-7.73, 11.949, 21.622], [-8.654, 8.7, 21.627], [-1.723, 1.74, 21.666], [1.531, 2.669, 21.645], [-0.789, 4.976, 21.686]]}}, {"contact_face": "(10-10)", "contact_strains_percent": [4.3, -4.1], "area_angstrom2": 104.6, "formula": "B64Gd41In48P55", "electron_barrier_eV": 0.21, "hole_barrier_eV": 1.12, "interface_energy_J_per_m2": -0.23, "rough_electron_barriers_at_the_semiconductors_upper_and_lower_faces_from_the_field_in_its_middle_eV": [0.38, 0.04], "k_mesh": [4, 2, 1], "largest_force_eV_per_angstrom": 0.026, "relaxation_settled": true, "thickest_mixed_layer_angstrom": 2.2, "contact_atoms": 105, "contact_atoms_over_3.6_angstrom_from_the_semiconductors": 57, "structure_from_the_learned_potential": {"lattice_angstrom": [[-8.349, 0.0, 0.0], [-4.174, -12.523, 0.0], [-4.359, -5.952, 38.658]], "species": ["Gd", "Gd", "Gd", "Gd", "Gd", "Gd", "Gd", "Gd", "B", "B", "B", "B", "B", "B", "B", "B", "B", "B", "B", "B", "B", "B", "B", "B", "Gd", "Gd", "Gd", "Gd", "Gd", "Gd", "Gd", "Gd", "P", "P", "P", "P", "P", "B", "P", "In", "Gd", "In", "In", "In", "In", "In", "P", "P", "P", "P", "P", "P", "In", "In", "In", "In", "In", "In", "P", "P", "P", "P", "P", "P", "In", "In", "In", "In", "In", "In", "P", "P", "P", "P", "P", "P", "In", "In", "In", "In", "In", "In", "P", "P", "P", "P", "P", "P", "In", "In", "In", "In", "In", "In", "P", "P", "P", "P", "P", "P", "In", "In", "In", "In", "In", "In", "P", "P", "P", "P", "P", "P", "In", "In", "In", "In", "In", "In", "P", "P", "P", "P", "P", "P", "In", "In", "In", "In", "In", "In", "P", "P", "P", "P", "P", "P", "Gd", "Gd", "Gd", "Gd", "Gd", "Gd", "Gd", "Gd", "B", "B", "P", "B", "B", "B", "B", "B", "B", "B", "B", "B", "B", "B", "B", "B", "Gd", "Gd", "Gd", "Gd", "Gd", "Gd", "Gd", "Gd", "B", "B", "B", "B", "B", "B", "B", "B", "B", "B", "B", "B", "B", "B", "B", "B", "Gd", "Gd", "Gd", "Gd", "Gd", "Gd", "Gd", "Gd", "B", "B", "B", "B", "B", "B", "B", "B", "B", "B", "B", "B", "B", "B", "B", "B"], "cartesian_positions_angstrom": [[-10.677, -9.512, -16.582], [-3.376, -6.369, -16.548], [-6.001, -11.092, -16.554], [-8.079, -4.824, -16.539], [-7.042, -7.951, -16.544], [-0.758, -1.68, -16.541], [-5.479, -0.129, -16.532], [-4.41, -3.254, -16.507], [-4.695, -8.756, -15.636], [-5.731, -5.601, -15.592], [-8.336, -10.307, -15.609], [-6.766, -2.458, -15.604], [-9.389, -7.17, -15.593], [-12.008, -11.858, -15.608], [-2.05, -4.044, -15.577], [-3.112, -0.905, -15.553], [-4.148, -10.284, -14.958], [-9.902, -5.613, -14.823], [-5.236, -7.152, -14.769], [-7.308, -0.899, -14.767], [-8.836, -8.788, -14.752], [-7.812, -11.844, -14.734], [-6.228, -4.038, -14.728], [-2.563, -2.445, -14.714], [-2.89, -7.991, -13.692], [-8.539, -3.186, -13.594], [-10.322, -11.087, -13.559], [-6.385, -9.557, -13.532], [-5.043, -1.708, -13.55], [-7.733, -6.337, -13.499], [-1.165, -0.128, -13.501], [-3.716, -4.89, -13.443], [-5.278, -7.148, -12.771], [-8.867, -8.726, -12.726], [-7.871, -11.949, -12.718], [-6.203, -4.055, -12.679], [-2.61, -2.559, -12.66], [-8.383, -10.34, -11.766], [-4.149, -10.535, -11.73], [-10.025, -6.081, -10.877], [-4.211, -8.096, -10.54], [-6.894, -2.14, -10.578], [-7.103, -6.114, -10.283], [-6.584, -10.427, -10.247], [-1.458, -2.089, -10.321], [-10.173, -10.565, -10.221], [-10.378, -8.284, -8.92], [-2.067, -4.204, -9.005], [-6.322, -4.094, -8.942], [-6.256, -8.263, -8.779], [-2.093, -0.024, -8.912], [-6.245, -0.174, -8.921], [-8.385, -8.348, -7.264], [-8.396, -4.127, -7.407], [-4.104, -8.325, -7.234], [-4.167, -4.148, -7.531], [-4.18, -0.118, -7.409], [0.023, 0.003, -7.429], [-8.352, -6.223, -5.912], [-8.357, -2.059, -5.914], [-4.168, -6.185, -5.926], [-4.17, -2.155, -5.915], [-8.35, -10.506, -5.943], [-4.165, -10.461, -5.912], [-6.262, -10.436, -4.428], [-6.262, -6.262, -4.428], [-10.436, -10.436, -4.428], [-2.087, -6.262, -4.428], [-2.087, -2.087, -4.428], [-6.262, -2.087, -4.428], [-6.262, -8.349, -2.952], [-6.262, -4.174, -2.952], [-10.436, -8.349, -2.952], [-2.087, -4.174, -2.952], [-6.262, -12.524, -2.952], [-10.436, -12.524, -2.952], [0.0, 0.0, -1.476], [-4.174, -8.349, -1.476], [-4.174, 0.0, -1.476], [-8.349, -8.349, -1.476], [-8.349, -4.174, -1.476], [-4.174, -4.174, -1.476], [-4.174, -10.436, 0.0], [-4.174, -6.262, 0.0], [-8.349, -10.436, 0.0], [-8.349, -6.262, 0.0], [-8.349, -2.087, 0.0], [-4.174, -2.087, 0.0], [-6.262, -2.087, 1.476], [-10.436, -10.436, 1.476], [-2.087, -2.087, 1.476], [-6.262, -10.436, 1.476], [-6.262, -6.262, 1.476], [-2.087, -6.262, 1.476], [-10.436, -12.524, 2.952], [-10.436, -8.349, 2.952], [-6.262, -12.524, 2.952], [-6.262, -8.349, 2.952], [-6.262, -4.174, 2.952], [-2.087, -4.174, 2.952], [-4.174, -4.174, 4.428], [-4.174, 0.0, 4.428], [-8.349, -4.174, 4.428], [0.0, 0.0, 4.428], [-4.174, -8.349, 4.428], [-8.349, -8.349, 4.428], [-4.21, -2.099, 5.9], [-8.345, -10.423, 5.864], [-8.377, -2.101, 5.951], [-4.168, -10.428, 5.881], [-4.148, -6.27, 5.93], [-8.312, -6.256, 5.944], [-2.062, -6.316, 7.418], [-2.156, -2.151, 7.399], [-6.22, -6.302, 7.441], [-6.261, -2.095, 7.41], [-10.424, -10.387, 7.324], [-6.262, -10.388, 7.322], [-6.543, -12.492, 8.736], [-10.508, -12.462, 8.812], [-10.134, -8.385, 8.909], [-6.082, -8.39, 8.924], [-2.214, -4.25, 8.937], [-6.145, -4.188, 8.954], [-4.399, -12.513, 10.004], [-8.358, -3.933, 10.146], [-3.869, -8.72, 10.316], [-8.516, -11.737, 10.29], [-8.058, -8.752, 10.583], [-4.17, -3.994, 10.738], [-8.81, -1.928, 11.575], [-3.374, -6.793, 12.425], [-5.301, -0.692, 12.467], [-8.025, -5.338, 12.515], [-5.894, -11.464, 12.547], [-10.706, -9.963, 12.577], [-2.868, -1.354, 13.188], [-6.58, -2.952, 13.216], [-2.159, -4.514, 13.326], [-8.295, -10.746, 13.327], [-11.855, -12.342, 13.334], [-9.27, -7.658, 13.349], [-4.746, -9.152, 13.395], [-5.684, -6.062, 13.491], [-5.315, -0.6, 14.526], [-3.32, -6.862, 14.539], [-8.999, -2.218, 14.542], [-10.647, -9.966, 14.576], [-5.89, -11.523, 14.58], [-8.043, -5.3, 14.605], [-4.392, -3.754, 14.656], [-6.958, -8.4, 14.662], [-4.853, -2.181, 15.368], [-3.842, -5.283, 15.404], [-10.08, -11.559, 15.407], [-11.147, -8.417, 15.416], [-7.499, -6.872, 15.436], [-6.443, -9.963, 15.448], [-1.195, -0.487, 15.523], [-8.542, -3.869, 15.568], [-9.86, -6.103, 16.36], [-7.738, -12.333, 16.352], [-8.785, -9.205, 16.362], [-7.156, -1.349, 16.37], [-4.078, -10.753, 16.375], [-2.575, -2.971, 16.377], [-6.161, -4.499, 16.385], [-5.151, -7.638, 16.387], [-1.205, -0.581, 17.353], [-10.08, -11.559, 17.333], [-6.441, -9.988, 17.367], [-3.824, -5.296, 17.367], [-8.534, -3.763, 17.374], [-4.864, -2.153, 17.364], [-11.134, -8.414, 17.344], [-7.499, -6.858, 17.378], [-9.042, -2.164, 18.276], [-5.384, -0.591, 18.28], [-5.912, -11.546, 18.292], [-3.305, -6.858, 18.287], [-8.008, -5.311, 18.308], [-4.349, -3.726, 18.285], [-10.607, -9.986, 18.28], [-6.964, -8.424, 18.299], [-6.701, -2.946, 19.237], [-3.041, -1.373, 19.234], [-11.91, -12.332, 19.242], [-9.308, -7.646, 19.252], [-5.66, -6.081, 19.245], [-2.001, -4.514, 19.244], [-8.263, -10.769, 19.246], [-4.61, -9.205, 19.246], [-9.039, -2.16, 20.19], [-5.388, -0.593, 20.198], [-5.91, -11.552, 20.208], [-3.304, -6.857, 20.197], [-8.004, -5.302, 20.215], [-4.351, -3.726, 20.187], [-10.604, -9.986, 20.204], [-6.958, -8.426, 20.221], [-8.516, -3.733, 21.138], [-4.881, -2.157, 21.105], [-1.213, -0.601, 21.123], [-11.12, -8.424, 21.135], [-7.477, -6.865, 21.162], [-3.831, -5.294, 21.097], [-10.088, -11.549, 21.146], [-6.432, -9.982, 21.136]]}, "structure_relaxed_in_r2scan": {"lattice_angstrom": [[-8.349, 0.0, 0.0], [-4.174, -12.523, 0.0], [-4.345, -5.966, 38.686]], "species": ["Gd", "Gd", "Gd", "Gd", "Gd", "Gd", "Gd", "Gd", "B", "B", "B", "B", "B", "B", "B", "B", "B", "B", "B", "B", "B", "B", "B", "B", "Gd", "Gd", "Gd", "Gd", "Gd", "Gd", "Gd", "Gd", "P", "P", "P", "P", "P", "B", "P", "In", "Gd", "In", "In", "In", "In", "In", "P", "P", "P", "P", "P", "P", "In", "In", "In", "In", "In", "In", "P", "P", "P", "P", "P", "P", "In", "In", "In", "In", "In", "In", "P", "P", "P", "P", "P", "P", "In", "In", "In", "In", "In", "In", "P", "P", "P", "P", "P", "P", "In", "In", "In", "In", "In", "In", "P", "P", "P", "P", "P", "P", "In", "In", "In", "In", "In", "In", "P", "P", "P", "P", "P", "P", "In", "In", "In", "In", "In", "In", "P", "P", "P", "P", "P", "P", "In", "In", "In", "In", "In", "In", "P", "P", "P", "P", "P", "P", "Gd", "Gd", "Gd", "Gd", "Gd", "Gd", "Gd", "Gd", "B", "B", "P", "B", "B", "B", "B", "B", "B", "B", "B", "B", "B", "B", "B", "B", "Gd", "Gd", "Gd", "Gd", "Gd", "Gd", "Gd", "Gd", "B", "B", "B", "B", "B", "B", "B", "B", "B", "B", "B", "B", "B", "B", "B", "B", "Gd", "Gd", "Gd", "Gd", "Gd", "Gd", "Gd", "Gd", "B", "B", "B", "B", "B", "B", "B", "B", "B", "B", "B", "B", "B", "B", "B", "B"], "cartesian_positions_angstrom": [[-10.678, -9.492, -16.569], [-3.398, -6.374, -16.561], [-6.031, -11.098, -16.559], [-8.086, -4.804, -16.552], [-7.049, -7.941, -16.562], [-0.797, -1.682, -16.558], [-5.479, -0.117, -16.56], [-4.435, -3.248, -16.526], [-4.703, -8.735, -15.628], [-5.75, -5.601, -15.596], [-8.35, -10.302, -15.583], [-6.783, -2.444, -15.618], [-9.396, -7.164, -15.615], [-12.018, -11.865, -15.641], [-2.081, -4.034, -15.602], [-3.135, -0.9, -15.543], [-4.174, -10.295, -14.982], [-9.922, -5.596, -14.846], [-5.272, -7.138, -14.765], [-7.335, -0.908, -14.823], [-8.836, -8.79, -14.74], [-7.835, -11.838, -14.727], [-6.244, -4.034, -14.724], [-2.596, -2.445, -14.729], [-2.882, -7.95, -13.68], [-8.553, -3.183, -13.569], [-10.322, -11.062, -13.509], [-6.384, -9.558, -13.502], [-5.086, -1.689, -13.531], [-7.779, -6.346, -13.495], [-1.138, -0.115, -13.468], [-3.695, -4.863, -13.414], [-5.301, -7.115, -12.75], [-8.871, -8.726, -12.71], [-7.864, -11.933, -12.718], [-6.206, -4.078, -12.678], [-2.636, -2.511, -12.647], [-8.375, -10.328, -11.725], [-4.161, -10.516, -11.71], [-10.006, -6.049, -10.864], [-4.188, -8.057, -10.548], [-6.897, -2.09, -10.657], [-7.069, -6.095, -10.353], [-6.559, -10.441, -10.238], [-1.453, -2.127, -10.322], [-10.164, -10.564, -10.197], [-10.371, -8.288, -8.891], [-2.036, -4.222, -8.952], [-6.29, -4.079, -8.975], [-6.239, -8.266, -8.78], [-2.116, -0.055, -8.9], [-6.275, -0.17, -8.898], [-8.359, -8.343, -7.288], [-8.335, -4.14, -7.414], [-4.093, -8.343, -7.238], [-4.166, -4.166, -7.535], [-4.2, -0.124, -7.41], [-0.005, 0.002, -7.429], [-8.346, -6.226, -5.9], [-8.354, -2.07, -5.906], [-4.169, -6.195, -5.914], [-4.172, -2.163, -5.907], [-8.35, -10.501, -5.938], [-4.171, -10.473, -5.895], [-6.262, -10.436, -4.428], [-6.262, -6.262, -4.428], [-10.436, -10.436, -4.428], [-2.087, -6.262, -4.428], [-2.087, -2.087, -4.428], [-6.262, -2.087, -4.428], [-6.262, -8.349, -2.952], [-6.262, -4.174, -2.952], [-10.436, -8.349, -2.952], [-2.087, -4.174, -2.952], [-6.262, -12.524, -2.952], [-10.436, -12.524, -2.952], [0.0, 0.0, -1.476], [-4.174, -8.349, -1.476], [-4.174, 0.0, -1.476], [-8.349, -8.349, -1.476], [-8.349, -4.174, -1.476], [-4.174, -4.174, -1.476], [-4.174, -10.436, 0.0], [-4.174, -6.262, 0.0], [-8.349, -10.436, 0.0], [-8.349, -6.262, 0.0], [-8.349, -2.087, 0.0], [-4.174, -2.087, 0.0], [-6.262, -2.087, 1.476], [-10.436, -10.436, 1.476], [-2.087, -2.087, 1.476], [-6.262, -10.436, 1.476], [-6.262, -6.262, 1.476], [-2.087, -6.262, 1.476], [-10.436, -12.524, 2.952], [-10.436, -8.349, 2.952], [-6.262, -12.524, 2.952], [-6.262, -8.349, 2.952], [-6.262, -4.174, 2.952], [-2.087, -4.174, 2.952], [-4.174, -4.174, 4.428], [-4.174, 0.0, 4.428], [-8.349, -4.174, 4.428], [0.0, 0.0, 4.428], [-4.174, -8.349, 4.428], [-8.349, -8.349, 4.428], [-4.204, -2.097, 5.896], [-8.358, -10.419, 5.86], [-8.368, -2.1, 5.933], [-4.178, -10.426, 5.874], [-4.142, -6.269, 5.925], [-8.31, -6.256, 5.933], [-2.054, -6.311, 7.425], [-2.137, -2.162, 7.393], [-6.215, -6.281, 7.438], [-6.263, -2.098, 7.411], [-10.438, -10.353, 7.331], [-6.272, -10.369, 7.32], [-6.553, -12.492, 8.703], [-10.513, -12.444, 8.786], [-10.154, -8.372, 8.931], [-6.117, -8.377, 8.918], [-2.185, -4.241, 8.934], [-6.12, -4.174, 8.954], [-4.411, -12.54, 9.959], [-8.331, -3.979, 10.182], [-3.9, -8.605, 10.34], [-8.518, -11.781, 10.275], [-8.061, -8.837, 10.594], [-4.141, -3.943, 10.724], [-8.789, -1.918, 11.546], [-3.329, -6.78, 12.41], [-5.287, -0.73, 12.455], [-8.044, -5.356, 12.488], [-5.892, -11.45, 12.504], [-10.722, -9.952, 12.536], [-2.823, -1.361, 13.143], [-6.598, -2.994, 13.248], [-2.175, -4.508, 13.299], [-8.311, -10.756, 13.253], [-11.864, -12.366, 13.303], [-9.247, -7.664, 13.36], [-4.771, -9.132, 13.349], [-5.675, -6.062, 13.46], [-5.329, -0.601, 14.509], [-3.311, -6.862, 14.533], [-9.004, -2.233, 14.557], [-10.632, -9.956, 14.557], [-5.91, -11.53, 14.56], [-8.035, -5.303, 14.607], [-4.412, -3.785, 14.687], [-6.94, -8.394, 14.722], [-4.843, -2.19, 15.387], [-3.847, -5.29, 15.435], [-10.096, -11.571, 15.369], [-11.149, -8.433, 15.393], [-7.489, -6.868, 15.452], [-6.436, -9.966, 15.456], [-1.197, -0.484, 15.507], [-8.529, -3.876, 15.568], [-9.86, -6.117, 16.362], [-7.747, -12.348, 16.352], [-8.799, -9.22, 16.379], [-7.156, -1.366, 16.37], [-4.075, -10.758, 16.375], [-2.56, -2.97, 16.4], [-6.178, -4.524, 16.422], [-5.117, -7.631, 16.395], [-1.206, -0.58, 17.365], [-10.082, -11.572, 17.343], [-6.437, -9.994, 17.359], [-3.815, -5.31, 17.382], [-8.528, -3.774, 17.385], [-4.86, -2.148, 17.381], [-11.138, -8.429, 17.361], [-7.498, -6.856, 17.387], [-9.04, -2.165, 18.291], [-5.388, -0.593, 18.285], [-5.908, -11.564, 18.299], [-3.299, -6.868, 18.308], [-8.005, -5.315, 18.324], [-4.344, -3.731, 18.311], [-10.609, -9.998, 18.283], [-6.966, -8.429, 18.298], [-6.698, -2.948, 19.262], [-3.039, -1.377, 19.259], [-11.907, -12.338, 19.262], [-9.307, -7.66, 19.264], [-5.66, -6.087, 19.266], [-2.001, -4.519, 19.255], [-8.26, -10.774, 19.253], [-4.614, -9.221, 19.251], [-9.039, -2.168, 20.211], [-5.397, -0.601, 20.214], [-5.911, -11.56, 20.222], [-3.298, -6.876, 20.211], [-8.011, -5.303, 20.229], [-4.343, -3.724, 20.217], [-10.607, -9.995, 20.22], [-6.964, -8.436, 20.227], [-8.517, -3.736, 21.149], [-4.879, -2.167, 21.127], [-1.215, -0.616, 21.15], [-11.125, -8.441, 21.146], [-7.484, -6.873, 21.173], [-3.826, -5.294, 21.134], [-10.093, -11.558, 21.163], [-6.44, -9.983, 21.154]]}}, {"contact_face": "(0001)", "contact_strains_percent": [6.9, 2.9], "area_angstrom2": 52.3, "formula": "B30Gd23In24P28", "electron_barrier_eV": 0.05, "hole_barrier_eV": 1.29, "interface_energy_J_per_m2": -0.62, "rough_electron_barriers_at_the_semiconductors_upper_and_lower_faces_from_the_field_in_its_middle_eV": [0.11, -0.01], "k_mesh": [6, 4, 1], "largest_force_eV_per_angstrom": 0.051, "relaxation_settled": true, "thickest_mixed_layer_angstrom": 2.0, "contact_atoms": 53, "contact_atoms_over_3.6_angstrom_from_the_semiconductors": 40, "structure_from_the_learned_potential": {"lattice_angstrom": [[4.174, 4.174, 0.0], [-8.349, 4.174, 0.0], [-4.599, -0.035, 39.889]], "species": ["B", "B", "B", "B", "B", "B", "B", "B", "B", "B", "Gd", "Gd", "Gd", "Gd", "Gd", "P", "P", "P", "In", "In", "Gd", "Gd", "In", "P", "P", "P", "In", "In", "In", "P", "P", "P", "In", "In", "In", "P", "P", "P", "In", "In", "In", "P", "P", "P", "In", "In", "In", "P", "P", "P", "In", "In", "In", "P", "P", "P", "In", "In", "In", "P", "P", "P", "In", "In", "Gd", "In", "P", "P", "P", "P", "Gd", "Gd", "Gd", "Gd", "Gd", "B", "B", "B", "B", "B", "B", "B", "B", "B", "B", "Gd", "Gd", "Gd", "Gd", "Gd", "B", "B", "B", "B", "B", "B", "B", "B", "B", "B", "Gd", "Gd", "Gd", "Gd", "Gd"], "cartesian_positions_angstrom": [[-4.52, 6.809, -16.224], [-5.42, 3.519, -16.214], [-1.589, 2.376, -16.205], [1.722, 3.214, -16.195], [-7.348, 3.998, -16.186], [1.214, 5.175, -16.183], [0.414, 1.863, -16.182], [-4.054, 4.87, -16.168], [-2.091, 4.312, -16.16], [-0.696, 5.693, -16.16], [3.197, 4.571, -14.469], [-5.965, 5.5, -14.38], [-0.225, 3.726, -14.347], [-2.593, 6.28, -14.342], [-3.502, 2.93, -14.307], [-4.422, 6.966, -12.428], [-5.464, 3.729, -12.399], [-1.678, 1.981, -12.351], [1.493, 3.547, -11.77], [-0.988, 5.443, -11.45], [0.385, 0.68, -10.897], [-4.332, 5.122, -10.456], [-2.815, 2.117, -9.994], [2.242, 3.995, -9.098], [-2.132, 4.347, -8.937], [-6.275, 4.059, -8.856], [-4.218, 4.145, -7.269], [4.22, 4.178, -7.353], [0.056, 4.144, -7.52], [-4.181, 6.272, -5.886], [-0.008, 2.117, -5.943], [-4.156, 2.008, -5.934], [-2.087, 2.087, -4.428], [-2.087, 6.262, -4.428], [-6.262, 6.262, -4.428], [-2.087, 4.174, -2.952], [-6.262, 4.174, -2.952], [2.087, 4.174, -2.952], [4.174, 4.174, -1.476], [0.0, 4.174, -1.476], [-4.174, 4.174, -1.476], [0.0, 2.087, 0.0], [-4.174, 2.087, 0.0], [-4.174, 6.262, 0.0], [-2.087, 6.262, 1.476], [2.087, 2.087, 1.476], [-2.087, 2.087, 1.476], [-6.262, 4.174, 2.952], [2.087, 4.174, 2.952], [-2.087, 4.174, 2.952], [0.0, 4.174, 4.428], [-4.174, 4.174, 4.428], [0.0, 0.0, 4.428], [-4.119, 2.06, 5.912], [-4.238, 6.283, 5.882], [0.017, 2.086, 5.971], [2.107, 2.133, 7.472], [-2.068, 2.002, 7.455], [-2.108, 6.327, 7.22], [-6.228, 4.134, 8.761], [-2.257, 4.237, 8.696], [2.192, 4.136, 9.147], [-0.275, 4.346, 10.131], [-4.168, 4.193, 10.338], [-7.686, 4.432, 10.998], [1.955, 3.659, 11.849], [-0.038, 6.275, 11.889], [-0.545, 2.568, 12.085], [-2.275, 6.275, 12.144], [-5.366, 5.537, 12.171], [-1.363, 4.558, 14.17], [-2.237, 1.335, 14.235], [-4.809, 3.705, 14.224], [-3.946, 7.017, 14.302], [1.108, 2.045, 14.351], [-2.814, 3.192, 16.028], [-0.016, 5.962, 16.039], [-3.331, 5.112, 16.046], [0.525, 4.032, 16.053], [-6.661, 4.258, 16.058], [-0.35, 0.66, 16.061], [2.48, 3.527, 16.071], [-0.852, 2.66, 16.07], [-1.98, 6.476, 16.086], [-5.302, 5.612, 16.088], [1.094, 2.063, 17.989], [-1.41, 4.567, 17.99], [-3.92, 7.065, 17.99], [-2.249, 1.239, 17.99], [-4.748, 3.72, 17.99], [-0.831, 2.636, 19.882], [-3.342, 5.134, 19.884], [2.501, 3.474, 19.878], [-0.003, 5.971, 19.886], [-6.685, 4.3, 19.879], [-0.311, 0.656, 19.879], [-2.82, 3.164, 19.885], [-5.323, 5.66, 19.881], [0.526, 3.996, 19.883], [-1.987, 6.494, 19.886], [1.107, 2.056, 21.774], [-1.41, 4.563, 21.778], [-3.92, 7.07, 21.776], [-2.241, 1.233, 21.778], [-4.762, 3.731, 21.777]]}, "structure_relaxed_in_r2scan": {"lattice_angstrom": [[4.174, 4.174, 0.0], [-8.349, 4.174, 0.0], [-4.496, 0.043, 39.994]], "species": ["B", "B", "B", "B", "B", "B", "B", "B", "B", "B", "Gd", "Gd", "Gd", "Gd", "Gd", "P", "P", "P", "In", "In", "Gd", "Gd", "In", "P", "P", "P", "In", "In", "In", "P", "P", "P", "In", "In", "In", "P", "P", "P", "In", "In", "In", "P", "P", "P", "In", "In", "In", "P", "P", "P", "In", "In", "In", "P", "P", "P", "In", "In", "In", "P", "P", "P", "In", "In", "Gd", "In", "P", "P", "P", "P", "Gd", "Gd", "Gd", "Gd", "Gd", "B", "B", "B", "B", "B", "B", "B", "B", "B", "B", "Gd", "Gd", "Gd", "Gd", "Gd", "B", "B", "B", "B", "B", "B", "B", "B", "B", "B", "Gd", "Gd", "Gd", "Gd", "Gd"], "cartesian_positions_angstrom": [[-4.235, 6.516, -16.23], [-5.444, 3.336, -16.242], [-1.705, 2.402, -16.235], [1.256, 3.412, -16.179], [-7.211, 3.543, -16.195], [1.058, 5.176, -16.214], [0.073, 2.192, -16.18], [-4.03, 4.741, -16.218], [-2.205, 4.227, -16.166], [-0.757, 5.683, -16.168], [3.157, 4.465, -14.637], [-6.095, 5.453, -14.678], [-0.386, 3.763, -14.241], [-2.66, 6.146, -14.233], [-3.575, 2.868, -14.317], [-4.711, 6.876, -12.462], [-5.555, 3.793, -12.51], [-1.637, 1.879, -12.405], [1.358, 3.64, -11.587], [-0.977, 5.618, -11.313], [0.471, 0.563, -11.075], [-4.207, 5.005, -10.54], [-2.67, 2.214, -9.984], [2.218, 4.13, -9.001], [-2.048, 4.416, -8.87], [-6.22, 4.102, -8.891], [-4.181, 4.171, -7.29], [4.268, 4.212, -7.383], [0.102, 4.154, -7.467], [-4.177, 6.299, -5.89], [0.001, 2.12, -5.914], [-4.156, 2.044, -5.914], [-2.087, 2.087, -4.428], [-2.087, 6.262, -4.428], [-6.262, 6.262, -4.428], [-2.087, 4.174, -2.952], [-6.262, 4.174, -2.952], [2.087, 4.174, -2.952], [4.174, 4.174, -1.476], [0.0, 4.174, -1.476], [-4.174, 4.174, -1.476], [0.0, 2.087, 0.0], [-4.174, 2.087, 0.0], [-4.174, 6.262, 0.0], [-2.087, 6.262, 1.476], [2.087, 2.087, 1.476], [-2.087, 2.087, 1.476], [-6.262, 4.174, 2.952], [2.087, 4.174, 2.952], [-2.087, 4.174, 2.952], [0.0, 4.174, 4.428], [-4.174, 4.174, 4.428], [0.0, 0.0, 4.428], [-4.156, 2.063, 5.898], [-4.257, 6.279, 5.866], [-0.013, 2.086, 5.94], [2.073, 2.141, 7.46], [-2.1, 1.976, 7.444], [-2.139, 6.317, 7.238], [-6.298, 4.144, 8.746], [-2.311, 4.214, 8.68], [2.131, 4.14, 9.103], [-0.329, 4.278, 10.118], [-4.242, 4.151, 10.312], [-7.688, 4.364, 11.073], [1.917, 3.677, 11.855], [-0.028, 6.218, 11.814], [-0.499, 2.526, 12.127], [-2.27, 6.277, 12.188], [-5.269, 5.63, 12.135], [-1.313, 4.556, 14.164], [-2.269, 1.435, 14.14], [-4.692, 3.672, 14.089], [-3.928, 7.055, 14.483], [1.2, 2.008, 14.5], [-2.752, 3.229, 16.039], [-0.009, 5.949, 16.044], [-3.257, 5.027, 16.072], [0.519, 4.125, 16.065], [-6.251, 4.056, 16.031], [-0.662, 0.914, 16.047], [2.285, 3.916, 16.041], [-0.888, 2.7, 16.084], [-1.839, 6.46, 16.091], [-5.036, 5.25, 16.055], [1.14, 2.064, 17.953], [-1.364, 4.568, 18.019], [-3.9, 7.1, 17.927], [-2.265, 1.302, 18.063], [-4.669, 3.689, 18.06], [-0.81, 2.65, 19.953], [-3.283, 5.164, 19.927], [2.529, 3.493, 19.891], [0.0, 5.95, 19.966], [-6.686, 4.294, 19.874], [-0.298, 0.674, 19.896], [-2.755, 3.195, 19.968], [-5.269, 5.709, 19.881], [0.548, 4.013, 19.952], [-1.968, 6.473, 19.924], [1.182, 2.017, 21.76], [-1.364, 4.556, 21.94], [-3.894, 7.089, 21.819], [-2.229, 1.258, 21.901], [-4.787, 3.802, 21.787]]}}], "notes_on_the_results": {"notes": ["in cells 1, 2 and 3 the two interfaces together are rich in the semiconductor's anions, as the search could choose among a face's endings and add atoms; a real contact with fewer to draw on could have another barrier", "at electron barriers under 0.09 eV the Fermi level is inside r²SCAN's own conduction band, whose electrons may hold the barrier up", "in 2 of its 3 cells the two crystals have mixed, so the interface isn't abrupt: the barrier there is that of the mixed layer found, and not of the contact's own crystal and face, and the interface energy includes the heat of that reaction, as far as this thin cell and short search let it go", "the search could add or remove atoms at the chemical potentials given, as if from a reservoir, and the interface energy includes what that gained; had the two crystals been their only source, with pure elements left over, the same cells would give 0.73 J/m², or less if those elements reacted in turn"]}, "run_times": ["structure search with the learned potential PET-MAD, 6 runs (105 to 213 atoms): 642 to 2,078 s each on 16 vCPUs (AMD EPYC).", "r²SCAN relaxation in our DFT code, 3 runs (105 to 208 atoms): 292 to 3,581 s each on 16 vCPUs (AMD EPYC, Intel Xeon).", "r²SCAN single point in our DFT code, 3 runs (105 to 208 atoms): 504 to 993 s each on 16 vCPUs (AMD EPYC, Intel Xeon)."]}